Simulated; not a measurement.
{"formula": "EuCu6P2", "space_group": "P4/mmm", "property": "Bader charges", "method": {"name": "r²SCAN, with Bader's analysis of the density", "program": "our DFT code", "known_error": "In our tests on over 100 crystals, our DFT code's and VASP's mean charges of an element differed by 0.01 e in the median, and by about 0.3 e at most, in perchlorates, where our DFT code's match a calculation with all the electrons."}, "notes": ["Sites are numbered by element in the order of the structure's list, and are given only where an element's atoms differ by 0.05 e or more.", "A Bader charge is not an oxidation state: in a salt it's usually smaller, and in an alloy it also counts how the atoms share the space.", "Our own script averages the atoms' charges, and gives any maximum of the density on a bond between two like atoms of a non-metal or metalloid to those atoms.", "Electrons between the atoms, as in an electride, count as an atom's unless the density has a maximum there.", "The remaining notes are on the crystal's structure and ground state.", "r²SCAN puts Eu's filled 4f levels too high, which narrows the gap of a compound of divalent Eu or closes it, and its volume can be 5% too small. It also binds trivalent Eu too weakly, by about 0.6 eV for each Eu atom beyond its usual error, in our test against measurement.", "r²SCAN can choose the wrong magnetic order in a metal."], "structure": {"cell": {"a": 3.918, "c": 8.48}, "sites": [["Eu", "1a", 0, 0, 0], ["Cu", "1b", 0, 0, 0.5], ["Cu", "1d", 0.5, 0.5, 0.5], ["Cu", "4i", 0, 0.5, 0.3154], ["P", "2h", 0.5, 0.5, 0.1767]], "relaxed_in": "r²SCAN", "starting_structure": "a calculated one from the Alexandria database"}, "values": {"mean_charges_e": {"Eu": 1.45, "Cu": 0.06, "P": -0.91}, "charges_of_unlike_sites_e": {"Cu1": -0.06, "Cu2": 0.08, "Cu3": 0.09}, "mean_basin_volumes_Å3": {"Eu": 18.8, "Cu": 12.1, "P": 19.6}}, "ground_state": {"method": "r²SCAN", "program": "our DFT code", "energy_above_hull_meV_per_atom": 28, "magnetic_order": "ferromagnetic"}, "run_times": {"this_property": ["Our DFT code, r²SCAN single point with Bader charges (9 atoms, 648 k-points, spin-polarised): 2.5 min on 4 vCPUs (Intel Xeon)."]}}